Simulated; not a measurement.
{"formula": "Cd0.629Mg0.371Te", "space_group": "F-43m", "property": "random alloy", "of": {"alloy": "Cd1-xMgxTe", "x": 0.371}, "method": {"name": "r²SCAN+rVV10 on a special quasirandom cell of 70 atoms, at 0 K and without the entropy of mixing; the gap is HSE06's without spin–orbit coupling, self-consistent on one k-point, plus what a dense mesh adds in the end members, and with degenerate band edges averaged", "program": "The DFT code, and icet 4.0 for the arrangement", "known_error": "In our tests on 14 alloys of tetrahedral semiconductors, the gap (with spin–orbit coupling, where that was calculated) was on average 0.2 eV narrower than the measured one (mostly at low temperature); outside the nitrides the bowing was on average 0.1 eV off, and usually too small; and six alloys' interaction parameters lay on average 0.03 eV from those fitted to phase diagrams, usually above."}, "notes": ["The gap with spin–orbit coupling is HSE06's, less the 0.26 eV that the coupling takes from the end members' gaps in r²SCAN+rVV10, in proportion.", "The distances are means over each shared site's 4 nearest atoms.", "The formation energy is relative to hcp Cd, hcp Mg and trigonal Te."], "structure": {"cell": {"a": 6.488}, "sites": [[{"Cd": 0.629, "Mg": 0.371}, "4a", 0, 0, 0], ["Te", "4c", 0.25, 0.25, 0.25]], "relaxed_in": "r²SCAN+rVV10", "starting_structure": "one between the relaxed CdTe and MgTe, both begun in the structure of CdTe, which is a measured one from the Crystallography Open Database"}, "values": {"band_gap_eV": 2.17, "band_gap_with_spin_orbit_eV": 1.91, "gap_type": "direct", "valence_top_at": "Γ", "conduction_bottom_at": "Γ", "bowing_at_this_x_eV": 0.23, "end_members_gaps_in_this_structure_eV": {"CdTe": 1.57, "MgTe": 3.33}, "mixing_energy_meV_per_atom": 2.1, "interaction_parameter_eV_per_shared_site": 0.018, "formation_energy_eV_per_atom": -0.705, "density_g_per_cm3": 5.04, "volume_Å3_per_atom": 34.14, "volume_above_vegards_law_percent": -0.1, "mean_nearest_neighbour_distances_Å": {"Cd–Te": 2.82, "Mg–Te": 2.79}}, "ground_state": {"method": "r²SCAN+rVV10", "program": "dft", "energy_above_hull_meV_per_atom": 2}, "notes_on_the_results": {"notes": ["The structure is the supercell's average, in CdTe's symmetry, and the atoms lie up to 0.05 Å from its sites. A learned potential took the relaxation's first steps, and DFT finished it."]}, "run_times": {"this_property": ["r²SCAN+rVV10 single point, 7 runs (2 atoms): from 3 s (5×5×5 k-mesh) to 12 s (280 k-points) on 4 vCPUs, summing to 43 s.", "r²SCAN+rVV10 relaxation, 2 runs (2 atoms, 5×5×5 k-mesh): 5 s (5 steps) and 6 s (4 steps) on 4 vCPUs.", "r²SCAN+rVV10 relaxation (70 atoms, 2×2×2 k-mesh, 4 steps): 2.0 min on 16 vCPUs (AMD EPYC).", "r²SCAN+rVV10 single point with band energies, 6 runs (2 atoms): from 2 s (5×5×5 k-mesh, bands at 2 k-points) to 7 s (35 k-points, bands at 2 k-points) on 4 vCPUs, summing to 29 s.", "r²SCAN+rVV10 single point with band energies (70 atoms, 1 k-point, bands at 1 k-point): 21 s on 16 vCPUs (AMD EPYC).", "r²SCAN+rVV10+SOC single point with band energies, 4 runs (2 atoms): from 4 s (5×5×5 k-mesh, with a search for the band edges over many further k-points) to 10 s (35 k-points, bands at 2 k-points) on 4 vCPUs, summing to 29 s.", "The learned potential PET-MAD, first guess at the structure, which DFT may not use (2 atoms): 10 s on 4 vCPUs (AMD EPYC).", "The learned potential PET-MAD, relaxations of the shaken end members, with the choice of their supercell (70 atoms): 47 s on 4 vCPUs (AMD EPYC).", "HSE06 single point with band energies, 4 runs (2 atoms, bands at 2 k-points): from 7 s (4×4×4 k-mesh) to 13 s (6×6×6 k-mesh) on 16 vCPUs (AMD EPYC), summing to 39 s.", "icet and the learned potential PET-MAD, search for a special quasirandom structure, and its relaxation to start DFT from (70 atoms): 23 s on 4 vCPUs (Intel Xeon).", "HSE06 single point with unfolded bands (70 atoms, 1 k-point, bands at 1 k-point): 16 min on 32 vCPUs (AMD EPYC).", "Together these used 9.6 vCPU-hours.", "Of these, the runs added for a random alloy's supercell (methods run: r²SCAN+rVV10, a learned potential, HSE06, r²SCAN+rVV10+SOC) used 9.6 vCPU-hours.", "A calculation may also rest on runs that weren't added for it.", "Its runs, timed or not, include those on its pure end members."]}}